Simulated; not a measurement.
{"formula": "YbSiF7", "space_group": "P2_1", "property": "magnetic ground state among collinear orders", "method": {"name": "r²SCAN", "program": "dft", "known_error": "On compounds of Ce, Yb and the actinides in our tests, it told rightly whether a magnet has a net moment or is an antiferromagnet in 29 of 41, and gave moments to 30 of 43 that have no magnetic order. Its competing phases and elements may have used any of our builds. Put on one zero, their energies agreed within 0.13 meV per atom in nine of ten, but about one magnetic run in fifty ended in another state."}, "notes": ["The moments are spins alone, and a site's is that within a sphere whose radius is about 0.4 of its atom's shortest bond.", "The values with spin–orbit coupling rest on a further run, with no atom moved and the spins started along c. All the others leave it out.", "r²SCAN binds trivalent Yb too weakly, by about 0.6 eV for each Yb atom beyond its usual error, and divalent YbCl₂ by 0.4, in our tests against measurement. It also puts Yb's filled 4f levels too high, which narrows the gap of a compound of divalent Yb or closes it.", "Beside the open 4f shell of trivalent Ce, Eu or Yb, the gap in r²SCAN usually opens at the 4f levels, and was 4 to 8 times too narrow in our tests on five oxides.", "With spin–orbit coupling a gap in r²SCAN is usually too narrow, so it needn't be nearer the real one than the gap without."], "caution": "Some of these results are doubtful; see the notes after them.", "structure": {"cell": {"a": 5.662, "b": 5.156, "c": 7.615, "beta": 102.03}, "sites": [["Yb", "2a", 0.1629, 0, 0.1891], ["Si", "2a", 0.308, 0.0178, 0.7206], ["F", "2a", 0.0873, 0.7952, 0.7115], ["F", "2a", 0.1006, 0.2606, 0.7], ["F", "2a", 0.0908, 0.6426, 0.0353], ["F", "2a", 0.2686, 0.0064, 0.4955], ["F", "2a", 0.3534, 0.0343, 0.9465], ["F", "2a", 0.4747, 0.2859, 0.2607], ["F", "2a", 0.4791, 0.7474, 0.2769]], "relaxed_in": "r²SCAN", "starting_structure": "a guess, made by putting other elements into another crystal's structure, and relaxing or resizing it with learned potentials"}, "values": {"magnetic_order": "ferromagnetic", "kind_of_order_is_decided_in_this_method": false, "net_moment_μB_per_formula_unit": 1.0, "magnetisation_T": 0.11, "site_moments_μB": {"Yb": 0.97}, "with_spin_orbit": {"sizes_of_spin_moments_μB": {"Yb": 0.89}, "net_spin_moment_μB_per_formula_unit": 0.91}, "without_it_on_the_same_k_points": {"sizes_of_spin_moments_μB": {"Yb": 0.97}, "net_spin_moment_μB_per_formula_unit": 1.0}, "list_of_orders": [{"order": "parallel spins", "energy_meV_per_magnetic_atom": 0}, {"order": "spins opposed in none of the Yb–Yb pairs at 4.02 Å, all at 5.66 Å and half at 6.01 Å", "energy_meV_per_magnetic_atom": 0.0}, {"order": "spins opposed in none of the Yb–Yb pairs at 4.02 Å, none at 5.66 Å and all at 6.01 Å", "energy_meV_per_magnetic_atom": 0.0}, {"order": "spins opposed in half of the Yb–Yb pairs at 4.02 Å, none at 5.66 Å and half at 6.01 Å", "energy_meV_per_magnetic_atom": 0.2}, {"order": "spins opposed in all of the Yb–Yb pairs at 4.02 Å, all at 5.66 Å and half at 6.01 Å", "energy_meV_per_magnetic_atom": 0.3}]}, "ground_state": {"method": "r²SCAN", "program": "dft", "energy_above_hull_meV_per_atom": 0}, "notes_on_the_results": {"notes": ["By their coarse meshes of k-points, the list's energies can be several meV off.", "The lowest orders that were compared lie within 1 meV per magnetic atom of each other, so in this method the crystal would order only below about 10 K, if at all, unless other pairs of spins couple more strongly.", "The magnetic order is undecided, since the lowest states are too close to rank with confidence. One of them has opposed spins and no net moment, and the values are for another.", "This is the lowest state found from 11 collinear starts. The list's distances and energies, per Yb, are from rougher runs with fewer k-points, on the structure relaxed from parallel spins. With the full k-points, and relaxed only where that promised a gain, the best other state lies within 0.1 meV per Yb of it. The list leaves out further states, from +0.2 up."]}}